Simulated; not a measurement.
{"formula": "KLaTiO4", "space_group": "P4/nmm", "property": "phonon spectrum", "method": {"name": "harmonic phonons by finite displacements in r²SCAN", "program": "The DFT code for the forces and phonopy 4.13 for the interpolation, with our own scripts for the force constants and sums", "known_error": "In our tests of r²SCAN on insulators without moments, the highest optical frequency at Γ, without any longitudinal shift, was typically 1.3% from the measured one (91 crystals) and the entropy at 298 K 1.2% (62), with nine in ten within about 6 and 4%, but one soft polar mode was 30% too low."}, "notes": ["The force constants are from frozen waves at 8 distinct wavevectors, on a superlattice that is at least 10 Å across.", "The LO–TO splitting is from Born charges and ε∞ found by perturbation theory with r²SCAN.", "The optical frequencies at Γ are without the shift of the longitudinal modes.", "The sums over the modes are given whether or not the crystal survives to each temperature, and leave out anharmonicity and thermal expansion.", "An instability between the calculated wavevectors could be missed, as could a weak one to a uniform strain.", "The Debye temperature is that of a Debye spectrum with the same mean frequency, and can lie far from the usual one, which rests on the sound waves.", "The dispersion's lines are in the reciprocal axes of the conventional cell, and run from Γ up to the wave that doubles the primitive cell. A point with * is interpolated, which is least sure for the lowest branches, and can make a real mode imaginary. At ζ = 0 the longitudinal modes have their shift for that direction.", "The remaining notes are on the crystal's structure and ground state.", "The gap in r²SCAN is typically 20 to 30% too narrow, by our tests."], "caution": "Some of these results are doubtful; see the notes after them.", "values": {"has_imaginary_modes": null, "highest_frequency_cm-1": 887, "optical_frequencies_at_gamma_cm-1": [61, 61, 100, 100, 108, 108, 118, 129, 145, 145, 162, 174, 174, 194, 205, 205, 225, 241, 241, 285, 285, 290, 290, 306, 307, 307, 307, 310, 310, 397, 451, 507, 518, 547, 547, 547, 547, 815, 880], "highest_longitudinal_frequency_at_gamma_cm-1": 887, "frequencies_at_zone_boundary_cm-1": {"M": [20, 20, 87, 87, 124, 124, 132, 132, 147, 147, 161, 161, 170, 170, 195, 195, 217, 217, 230, 230, 241, 241, 286, 286, 367, 367, 375, 375, 378, 378, 443, 443, 445, 445, 487, 487, 514, 514, 732, 732, 813, 813], "Z": [24, 24, 49, 55, 55, 92, 99, 99, 109, 109, 148, 148, 155, 171, 171, 181, 197, 206, 206, 232, 241, 241, 286, 286, 289, 289, 306, 307, 308, 308, 310, 310, 397, 504, 510, 547, 547, 547, 547, 562, 880, 887], "A": [36, 36, 79, 79, 123, 123, 133, 133, 147, 147, 161, 161, 171, 171, 195, 195, 218, 218, 229, 229, 243, 243, 285, 285, 368, 368, 374, 374, 378, 378, 443, 443, 444, 444, 487, 487, 514, 514, 732, 732, 813, 813], "R": [92, 92, 110, 110, 117, 117, 136, 136, 142, 142, 156, 156, 175, 175, 196, 196, 220, 220, 232, 232, 280, 280, 300, 300, 319, 319, 339, 339, 377, 377, 412, 412, 441, 441, 507, 507, 526, 526, 688, 688, 804, 804], "X": [92, 92, 105, 105, 119, 119, 135, 135, 142, 142, 167, 167, 175, 175, 185, 185, 220, 220, 232, 232, 285, 285, 300, 300, 316, 316, 339, 339, 377, 377, 410, 410, 443, 443, 507, 507, 526, 526, 688, 688, 804, 804]}, "dispersion_cm-1": {"(ζ, 0, 0)": {"ζ = 0": [0, 0, 0, 61, 61, 100, 101, 108, 108, 118, 129, 145, 162, 174, 174, 188, 194, 205, 211, 225, 241, 241, 285, 287, 290, 290, 306, 307, 307, 310, 310, 397, 451, 467, 507, 518, 547, 547, 547, 696, 815, 880], "ζ = 1/4*": [71, 74, 81, 86, 89, 114, 121, 123, 129, 135, 144, 159, 162, 174, 182, 186, 207, 210, 229, 247, 258, 267, 297, 299, 305, 309, 316, 327, 334, 335, 347, 398, 452, 459, 503, 508, 534, 535, 650, 708, 811, 838], "ζ = 1/2": [92, 92, 105, 105, 119, 119, 135, 135, 142, 142, 167, 167, 175, 175, 185, 185, 220, 220, 232, 232, 285, 285, 300, 300, 316, 316, 339, 339, 377, 377, 410, 410, 443, 443, 507, 507, 526, 526, 688, 688, 804, 804]}, "(ζ, ζ, 0)": {"ζ = 0": [0, 0, 0, 61, 61, 100, 101, 108, 108, 118, 129, 145, 162, 174, 174, 188, 194, 205, 211, 225, 241, 241, 285, 287, 290, 290, 306, 307, 307, 310, 310, 397, 451, 467, 507, 518, 547, 547, 547, 696, 815, 880], "ζ = 1/4": [71, 79, 83, 94, 105, 119, 120, 126, 140, 148, 148, 156, 162, 169, 192, 221, 226, 237, 239, 240, 268, 269, 270, 283, 297, 333, 341, 358, 358, 376, 377, 384, 437, 453, 507, 509, 515, 515, 697, 730, 812, 824], "ζ = 1/2": [20, 20, 87, 87, 124, 124, 132, 132, 147, 147, 161, 161, 170, 170, 195, 195, 217, 217, 230, 230, 241, 241, 286, 286, 367, 367, 375, 375, 378, 378, 443, 443, 445, 445, 487, 487, 514, 514, 732, 732, 813, 813]}, "(0, 0, ζ)": {"ζ = 0": [0, 0, 0, 61, 61, 100, 100, 108, 108, 129, 140, 145, 145, 162, 174, 174, 205, 205, 217, 225, 241, 241, 285, 285, 290, 290, 306, 307, 307, 307, 310, 310, 397, 507, 507, 547, 547, 547, 547, 562, 880, 887], "ζ = 1/4*": [16, 16, 31, 58, 58, 99, 99, 108, 109, 109, 147, 147, 152, 168, 172, 172, 205, 205, 208, 230, 241, 241, 285, 285, 289, 289, 306, 307, 308, 308, 310, 310, 397, 505, 509, 547, 547, 547, 547, 562, 880, 887], "ζ = 1/2": [24, 24, 49, 55, 55, 92, 99, 99, 109, 109, 148, 148, 155, 171, 171, 181, 197, 206, 206, 232, 241, 241, 286, 286, 289, 289, 306, 307, 308, 308, 310, 310, 397, 504, 510, 547, 547, 547, 547, 562, 880, 887]}}, "density_of_states": {"bin_width_cm-1": 50, "percent_of_modes": [1, 8, 16, 11, 12, 9, 9, 7, 6, 3, 8, 0, 0, 1, 3, 0, 4, 0]}, "mean_frequency_cm-1": 308, "mean_frequency_by_element_cm-1": {"K": 146, "La": 135, "Ti": 346, "O": 383}, "debye_temperature_of_the_mean_frequency_K": 591, "widest_gap_cm-1": 67, "branch_groups": [{"branches": 40, "range_cm-1": [0, 736], "kinetic_energy_percent": {"O": 56, "K": 15, "La": 15, "Ti": 14}}, {"branches": 2, "range_cm-1": [803, 887], "kinetic_energy_percent": {"O": 82, "Ti": 18}}], "zero_point_energy_meV_per_atom": 57.3, "vibrational_free_energy_meV_per_atom": {"50 K": 57, "100 K": 55, "200 K": 44, "298 K": 24, "600 K": -74, "1000 K": -261}, "vibrational_entropy_J_per_K_mol_atoms": {"50 K": 1.6, "100 K": 6.2, "200 K": 15.5, "298 K": 22.9, "600 K": 38.4, "1000 K": 50.6}, "isochoric_heat_capacity_J_per_K_mol_atoms": {"50 K": 3.8, "100 K": 9.8, "200 K": 16.9, "298 K": 20.3, "600 K": 23.5, "1000 K": 24.4}, "isochoric_specific_heat_at_298_K_J_per_g_K": 0.489, "mean_on_site_force_constant_N_per_m": {"K": 54, "La": 197, "Ti": 439, "O": 172}, "rms_displacement_along_one_axis_at_298_K_Å": null, "rms_displacement_along_one_axis_at_0_K_Å": null, "rms_displacement_by_axis_at_298_K_Å": null}, "structure": {"origin_choice": 2, "cell": {"a": 3.834, "c": 13.51}, "sites": [["K", "2c", 0.25, 0.25, 0.0928], ["La", "2c", 0.25, 0.25, 0.3947], ["Ti", "2c", 0.25, 0.25, 0.7592], ["O", "2c", 0.25, 0.25, 0.5688], ["O", "2c", 0.25, 0.25, 0.888], ["O", "4f", 0.75, 0.25, 0.2718]], "relaxed_in": "r²SCAN", "starting_structure": "a measured one from the Crystallography Open Database"}, "ground_state": {"method": "r²SCAN", "program": "dft", "energy_above_hull_meV_per_atom": 0, "magnetic_order": "none"}, "notes_on_the_results": {"notes": ["The zone's boundary is listed only where a wave doubles the cell. The softest mode there has 57% of its kinetic energy on O and 35% on La, and moves the atoms mostly perpendicular to c. O moves furthest.", "A mode at Γ or on the zone's boundary is too soft, beside the calculation's noise, to be sure of its frequency or that it's real, so the displacements are unsettled and may be far off, and the sums at 50 to 200 K are less sure than the rest."]}, "run_times": {"this_property": ["r²SCAN single point (14 atoms, 128 k-points): 21 s on 4 vCPUs (AMD EPYC).", "r²SCAN single point, 56 runs: from 9 s (14 atoms, 128 k-points) to 62 s (56 atoms, 32 k-points) on 16 vCPUs, summing to 29 min.", "r²SCAN DFPT permittivity and Born charges with their ground state (14 atoms, 50 k-points, further k-points of its own for the field's response): 12 s on 16 vCPUs (AMD EPYC).", "phonopy, phonon spectrum and thermal properties from given force constants (14 atoms): 3 s on 4 vCPUs (Intel Xeon).", "phonopy, phonon density of states from given force constants (14 atoms): 2 s on 4 vCPUs (AMD EPYC).", "phonopy, phonon dispersion from given force constants (14 atoms): 1 s on 4 vCPUs (Intel Xeon).", "Together these used 7.8 vCPU-hours."]}}